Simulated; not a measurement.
{"formula": "ZnSn2O5", "space_group": "Cmcm", "property": "phonon spectrum", "method": {"name": "harmonic phonons by finite displacements in r²SCAN", "program": "Our DFT code for the forces and phonopy 4.13 for the interpolation, with our own scripts for the force constants and sums", "known_error": "In our tests of r²SCAN, 11 of 136 crystals with a measured structure had an imaginary mode, and in 7 crystals whose lowest mode was at 20i to 73i cm⁻¹, VASP's lay within 9 cm⁻¹ of it."}, "notes": ["The LO–TO splitting is from Born charges and ε∞ found by perturbation theory in our DFT code with r²SCAN.", "The zone's boundary is listed only where a wave doubles the cell.", "The dispersion's lines are in the reciprocal axes of the conventional cell, and run from Γ up to the wave that doubles the primitive cell. A point with * is interpolated, which is least sure for the lowest branches, and can make a real mode imaginary. At ζ = 0 the longitudinal modes have their shift for that direction. On a superlattice under 10 Å across, a low mode with * can be off by half or more, as one was in our test of HfVGe. Here the interpolation may well make the lowest modes too soft.", "A negative frequency is an imaginary one.", "Wavevectors q are in the reciprocal axes of the conventional cell. After ≡ comes the shortest equivalent one.", "The values leave out spin–orbit coupling.", "The remaining notes are on the crystal's structure and ground state.", "The gap of an oxide of Zn, Cd, In or tetravalent Sn in r²SCAN is often half the real one."], "caution": "Some of these results are doubtful; see the notes after them.", "values": {"has_imaginary_modes": true, "most_imaginary_frequency_cm-1": -34, "most_imaginary_at": "q = (2/5, 0, 0)", "highest_frequency_cm-1": 761, "optical_frequencies_at_gamma_cm-1": [66, 80, 86, 95, 122, 141, 144, 147, 154, 167, 167, 200, 202, 213, 215, 218, 230, 248, 260, 283, 294, 320, 324, 327, 338, 361, 366, 379, 385, 435, 445, 497, 548, 577, 582, 607, 612, 621, 626, 650, 689, 726, 727, 732, 751], "frequencies_at_zone_boundary_cm-1": {"q = (1/2, 1/2, 0)": [40, 58, 76, 111, 111, 117, 121, 122, 136, 151, 169, 173, 182, 186, 199, 217, 218, 235, 245, 248, 280, 282, 292, 303, 306, 314, 364, 376, 379, 397, 399, 402, 446, 452, 473, 477, 516, 554, 562, 564, 628, 663, 712, 723, 724, 726, 735, 751], "q = (1/2, 1/2, 1/2)": [41, 41, 88, 88, 102, 102, 142, 142, 156, 156, 178, 178, 183, 183, 198, 198, 219, 219, 246, 246, 279, 279, 295, 295, 314, 314, 370, 370, 388, 388, 402, 402, 444, 444, 496, 496, 515, 515, 572, 572, 641, 641, 717, 717, 728, 728, 742, 742], "q = (0, 0, 1/2)": [45, 45, 51, 51, 93, 93, 98, 98, 136, 136, 165, 165, 166, 166, 183, 183, 224, 224, 236, 236, 255, 255, 304, 304, 326, 326, 339, 339, 363, 363, 378, 378, 440, 440, 557, 557, 593, 593, 609, 609, 634, 634, 684, 684, 727, 727, 743, 743], "q = (1, 0, 0) ≡ (0, 1, 0)": [52, 74, 81, 92, 96, 102, 121, 131, 133, 133, 142, 146, 156, 169, 182, 185, 218, 218, 225, 233, 236, 251, 278, 287, 303, 308, 325, 329, 364, 384, 416, 467, 481, 496, 526, 540, 562, 569, 584, 599, 606, 611, 690, 726, 726, 727, 742, 761], "q = (1, 0, 1/2) ≡ (0, 1, 1/2)": [69, 69, 98, 98, 104, 104, 118, 118, 138, 138, 142, 142, 152, 152, 188, 188, 222, 222, 223, 223, 254, 254, 274, 274, 318, 318, 327, 327, 363, 363, 450, 450, 479, 479, 544, 544, 566, 566, 586, 586, 609, 609, 705, 705, 726, 726, 754, 754]}, "dispersion_cm-1": {"(ζ, 0, 0)": {"ζ = 0": [0, 0, 0, 66, 80, 86, 111, 122, 141, 144, 147, 154, 167, 167, 200, 202, 213, 215, 218, 248, 257, 260, 283, 294, 320, 327, 338, 361, 366, 379, 385, 398, 435, 445, 497, 548, 577, 582, 607, 621, 626, 650, 689, 726, 727, 731, 732, 751], "ζ = 5/12*": [-32, 78, 88, 103, 106, 118, 123, 130, 136, 149, 149, 170, 175, 180, 208, 208, 222, 235, 264, 266, 270, 276, 293, 300, 302, 307, 375, 375, 377, 381, 394, 401, 443, 455, 477, 480, 516, 556, 563, 568, 632, 669, 711, 724, 724, 725, 735, 750], "ζ = 1/2*": [26, 78, 84, 107, 112, 114, 122, 131, 139, 148, 150, 169, 172, 176, 211, 211, 221, 235, 260, 264, 268, 281, 296, 303, 304, 312, 368, 375, 380, 385, 394, 414, 443, 453, 474, 477, 515, 555, 563, 564, 628, 663, 712, 723, 724, 724, 736, 751], "ζ = 1": [52, 74, 81, 92, 96, 102, 121, 131, 133, 133, 142, 146, 156, 169, 182, 185, 218, 218, 225, 233, 236, 251, 278, 287, 303, 308, 325, 329, 364, 384, 416, 467, 481, 496, 526, 540, 562, 569, 584, 599, 606, 611, 690, 726, 726, 727, 742, 761]}, "(0, ζ, 0)": {"ζ = 0": [0, 0, 0, 66, 80, 86, 95, 122, 141, 144, 147, 157, 167, 167, 200, 202, 213, 215, 219, 230, 248, 260, 283, 294, 320, 324, 327, 341, 361, 366, 379, 435, 445, 497, 516, 548, 577, 582, 607, 612, 626, 630, 650, 726, 727, 731, 748, 751], "ζ = 1/2*": [35, 46, 81, 93, 96, 103, 107, 121, 121, 125, 146, 157, 163, 166, 181, 182, 217, 227, 231, 234, 241, 260, 271, 293, 306, 320, 323, 329, 366, 381, 392, 452, 465, 497, 522, 541, 573, 583, 592, 607, 611, 613, 676, 726, 727, 729, 744, 758], "ζ = 1": [52, 74, 81, 92, 96, 102, 121, 131, 133, 133, 142, 146, 156, 169, 182, 185, 218, 218, 225, 233, 236, 251, 278, 287, 303, 308, 325, 329, 364, 384, 416, 467, 481, 496, 526, 540, 562, 569, 584, 599, 606, 611, 690, 726, 726, 727, 742, 761]}, "(0, 0, ζ)": {"ζ = 0": [0, 0, 0, 76, 80, 86, 95, 122, 141, 144, 147, 154, 167, 167, 202, 213, 215, 218, 230, 233, 248, 260, 294, 320, 324, 325, 327, 338, 361, 366, 379, 385, 435, 445, 548, 564, 577, 607, 612, 621, 626, 633, 682, 689, 726, 727, 731, 751], "ζ = 1/4*": [23, 27, 52, 67, 70, 90, 94, 127, 132, 145, 152, 157, 166, 166, 194, 199, 218, 228, 228, 236, 251, 259, 297, 313, 324, 327, 334, 338, 358, 371, 374, 383, 437, 444, 550, 563, 580, 608, 609, 611, 632, 634, 683, 687, 726, 727, 735, 749], "ζ = 1/2": [45, 45, 51, 51, 93, 93, 98, 98, 136, 136, 165, 165, 166, 166, 183, 183, 224, 224, 236, 236, 255, 255, 304, 304, 326, 326, 339, 339, 363, 363, 378, 378, 440, 440, 557, 557, 593, 593, 609, 609, 634, 634, 684, 684, 727, 727, 743, 743]}}, "density_of_states": {"bin_width_cm-1": 40, "percent_of_modes": [0, 5, 8, 10, 9, 7, 8, 7, 2, 7, 4, 4, 3, 4, 5, 3, 2, 3, 9, 0], "percent_imaginary": 0.1}, "mean_frequency_cm-1": null, "zero_point_energy_meV_per_atom": null, "vibrational_entropy_J_per_K_mol_atoms": null, "isochoric_heat_capacity_J_per_K_mol_atoms": null}, "structure": {"cell": {"a": 3.937, "b": 10.326, "c": 10.28}, "sites": [["Zn", "4c", 0, 0.1823, 0.25], ["Sn", "8f", 0, 0.1368, 0.567], ["O", "4c", 0, 0.7752, 0.25], ["O", "8f", 0, 0.0513, 0.1135], ["O", "8f", 0, 0.3076, 0.06]], "relaxed_in": "r²SCAN", "starting_structure": "a calculated one from the Alexandria database"}, "ground_state": {"method": "r²SCAN", "program": "our DFT code", "energy_above_hull_meV_per_atom": 85, "magnetic_order": "none"}, "notes_on_the_results": {"notes": ["The force constants are from frozen waves at 6 distinct wavevectors, on a superlattice that is at least 7 Å across. One more wave was calculated, where the interpolation was imaginary.", "There are imaginary modes at 1 of the 7 wavevectors that were calculated. The lowest calculated mode is 34i cm⁻¹ at q = (2/5, 0, 0). It has 76% of its kinetic energy on O and 17% on Sn. O moves furthest. So the crystal would distort at 0 K, unless zero-point motion prevents it. Heat can make such a structure stable, which harmonic phonons can't show.", "The optical frequencies at Γ are without the shift of the longitudinal modes, which takes none above the highest.", "The sums over the modes don't count as values, since they need every mode to be real. With every imaginary mode taken as a real one of the same size, the sums over the zone give a mean frequency of 351 cm⁻¹, a zero-point energy of 65.4 meV per atom, and at 298 K an entropy of 20.7 and a heat capacity of 19.1 J/(K·mol of atoms)."]}, "run_times": {"this_property": ["Our DFT code, r²SCAN single point, 2 runs (16 atoms): 14 s (128 k-points) and 18 s (135 k-points) on 4 vCPUs (AMD EPYC).", "Our DFT code, r²SCAN single point, 72 runs: from 11 s (16 atoms, 128 k-points) to 84 s (80 atoms, 3×3×3 k-mesh) on 16 vCPUs (AMD EPYC), summing to 33 min.", "Our DFT code, r²SCAN DFPT permittivity and Born charges with their ground state (16 atoms, 80 k-points, further k-points of its own for the field's response): 52 s on 16 vCPUs (AMD EPYC).", "phonopy, phonon spectrum and thermal properties from given force constants (16 atoms): 4 s on 4 vCPUs (AMD EPYC).", "phonopy, phonon density of states from given force constants (16 atoms): 4 s on 4 vCPUs (AMD EPYC).", "phonopy, phonon dispersion from given force constants (16 atoms): 2 s on 4 vCPUs (AMD EPYC).", "Together these used 9.2 vCPU-hours."]}}